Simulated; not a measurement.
{"formula": "Ga2O3", "space_group": "C2/m", "property": "relaxed structure and ground state", "method": {"name": "RPBE", "program": "dft", "in_general": "The crystal is relaxed with density functional theory in a plane-wave PAW code, using RPBE, a GGA functional, with spin. DFT starts from a learned potential's guess (PET-MAD or PET-OMat) where that lies near the starting structure, and from the starting structure too where the guess goes far. A few collinear magnetic orders are tried wherever a moment survives, and the relaxation keeps the starting symmetry unless such an order lowers it. All this is at 0 K, for perfectly ordered crystals, without zero-point energy, spin–orbit coupling, a Hubbard U or long-range dispersion forces."}, "values": {"volume_Å3_per_atom": 11.28, "density_g_per_cm3": 5.52, "formation_energy_eV_per_atom": -1.66, "band_gap_eV": 1.89, "least_direct_gap_eV": 1.92, "magnetic_order": "none"}, "structure": {"cell": {"a": 12.599, "b": 3.108, "c": 5.928, "beta": 103.68}, "sites": [["Ga", "4i", 0.0895, 0, 0.2947], ["Ga", "4i", 0.3417, 0, 0.1857], ["O", "4i", 0.1623, 0, 0.6092], ["O", "4i", 0.174, 0, 0.0655], ["O", "4i", 0.4958, 0, 0.757]], "relaxed_in": "RPBE", "starting_structure": "a measured one from the Crystallography Open Database", "before_relaxation": {"space_group": "C2/m", "cell": {"a": 12.214, "b": 3.037, "c": 5.798, "beta": 103.83}, "sites": [["Ga", "4i", 0.0905, 0, 0.2946], ["Ga", "4i", 0.3413, 0, 0.186], ["O", "4i", 0.1645, 0, 0.6098], ["O", "4i", 0.1733, 0, 0.0632], ["O", "4i", 0.4959, 0, 0.7566]]}}, "measured": ["Measured at 273 K: a = 12.214 Å, b = 3.037 Å, c = 5.798 Å and β = 103.83° (Åhman et al., Acta Crystallographica C, 1996; COD 2004987). The relaxed volume is 8.0% larger. In the measured cell, the relaxed fractional coordinates put every atom within 0.03 Å of its measured place."], "notes_on_the_results": {"notes": ["Relaxed Ga₂O₃: space group C2/m, 10 atoms in the primitive cell, 11.28 Å³ per atom, 5.52 g/cm³", "Neighbours: Ga1 has 4 O (3 at 1.87 and 1 at 1.91 Å) [GaO₄ tetrahedron, angles 106 to 119°]. Ga2 has 6 O at 1.98 to 2.13 Å [GaO₆ octahedron, angles 81 to 103°]. O1 has 3 Ga (1 at 1.87 and 2 at 1.98 Å). O2 has 4 Ga (1 at 1.91, 1 at 2.06 and 2 at 2.13 Å). O3 has 3 Ga (2 at 1.87 and 1 at 1.99 Å). The shortest Ga–Ga distance is 3.11 Å.", "Formation energy: −1.660 eV per atom, from α-Ga (space group Cmce) and O₂ molecules.", "Magnetism: no moments survive from a start with parallel spins.", "Band gap (RPBE): 1.89 eV, indirect, from a point near k = (1, 0.1, −0.5) to Γ. The least direct gap is 1.92 eV, at Γ. Here k is in the reciprocal axes of the conventional cell."]}, "run_times": {"this_calculation": ["RPBE single point, 2 runs (10 atoms): 6 s (405 k-points) and 7 s (96 k-points, spin-polarised) on 4 vCPUs.", "RPBE relaxation (10 atoms, 96 k-points, 9 steps): 28 s on 4 vCPUs (AMD EPYC).", "RPBE single point with band energies, 3 runs (10 atoms, 96 k-points): from 3 s (bands at 15 k-points) to 13 s (bands at 34 k-points) on 4 vCPUs, summing to 24 s.", "Together these used 4.3 vCPU-minutes."]}}